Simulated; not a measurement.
{"formula": "Bi2S3", "space_group": "Pnma", "property": "core-level binding energy in X-ray photoemission", "of": {"line": "Bi 4f7/2"}, "method": {"name": "HSE06 without the valence electrons' spin–orbit coupling, with a core electron taken out of one atom in a supercell of 60 atoms, and the valence electrons relaxed (ΔSCF)", "program": "our DFT code", "known_error": "In our tests without moments, this calculation in HSE06 put 15 measured lines of elements past Ti too low by 0.4 to 2.8 eV, so only differences between one element's crystals should be set against measurements."}, "notes": ["The hole leaves the supercell charged. Our DFT code adds 0.15 eV for its periodic images, with the electrons' permittivity of 9.6 to 13.1 that it gives in r²SCAN.", "Counted from the valence band's top, an energy tells as much of that top as of the atom's charge, and a spectrum that is counted from the Fermi level would lie higher.", "The sites of Bi are numbered as the structure lists them, and a value without a site is the mean over its atoms.", "The energies are the calculation's own, with no measured line to set their scale. In the supercell, our DFT code's search for a lower state of the electrons was off. Satellites, vibrations and surfaces are left out.", "The remaining notes are on the crystal's structure and ground state.", "Without spin–orbit coupling, the gap in r²SCAN+rVV10 of a compound of Pb, Bi or Po can be far wider than the real one, as it is in PbTe and Bi₂Te₃.", "With spin–orbit coupling a gap in r²SCAN+rVV10 is usually too narrow, so it needn't be nearer the real one than the gap without."], "caution": "The crystal's structure or ground state is in some doubt; see the notes after the results.", "values": {"binding_energy_from_the_valence_band_top_eV": 155.75, "binding_energy_from_the_valence_band_top_by_site_eV": {"Bi1": 155.74, "Bi2": 155.76}, "counted_from": "the valence band's top"}, "structure": {"cell": {"a": 11.361, "b": 3.987, "c": 11.076}, "sites": [["Bi", "4c", 0.0133, 0.25, 0.1743], ["Bi", "4c", 0.3393, 0.25, 0.9672], ["S", "4c", 0.0491, 0.25, 0.6286], ["S", "4c", 0.2141, 0.25, 0.3067], ["S", "4c", 0.3784, 0.25, 0.5572]], "relaxed_in": "r²SCAN+rVV10", "starting_structure": "a measured one from the Crystallography Open Database"}, "ground_state": {"method": "r²SCAN+rVV10", "program": "our DFT code", "energy_above_hull_meV_per_atom": 0, "magnetic_order": "none"}, "notes_on_the_results": {"notes": ["The same calculation in plain r²SCAN gives a mean of 157.24 eV. Part of that difference is the core's own, and alike in all of the element's crystals.", "The remaining notes are on the crystal's structure and ground state.", "Only estimates put some other structures of this formula higher, so one may still be lower. They rest partly on a stored DFT result in ABINIT's r²SCAN, shifted by a fit to the scale of our DFT code's r²SCAN+rVV10, and partly on a structure that a learned potential relaxed, and DFT didn't."]}, "run_times": {"this_property": ["Our DFT code, HSE06 single point (20 atoms, 24 k-points): 28 s on 16 vCPUs (AMD EPYC).", "Our DFT code, r²SCAN DFPT permittivity and Born charges with their ground state (20 atoms, 40 k-points, further k-points of its own for the field's response): 46 s on 16 vCPUs (AMD EPYC).", "pydefect, image-charge correction: 3 s on 4 vCPUs (Intel Xeon).", "Our DFT code, HSE06 ΔSCF core-level binding energy from a ground state and a spin-polarised core-hole run, 2 runs (60 atoms, 8 k-points): 36 to 44 min each on 32 vCPUs (AMD EPYC).", "Our DFT code, r²SCAN+rVV10 single point (20 atoms, 24 k-points): 8 s on 4 vCPUs (AMD EPYC).", "Our DFT code, r²SCAN single point (20 atoms, 24 k-points): 11 s on 4 vCPUs (AMD EPYC).", "Our DFT code, r²SCAN ΔSCF core-level binding energy from a ground state and a spin-polarised core-hole run, 2 runs (60 atoms, 8 k-points): 97 s to 2.0 min each on 16 vCPUs (AMD EPYC).", "Together these used 44 vCPU-hours."]}}